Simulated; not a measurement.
{"formula": "MgHgCd2Se4", "space_group": "I-42m", "property": "point defect", "of": {"defect": "Se vacancy"}, "method": {"name": "DD-RSH-CAM supercell at one k-point, with the atoms held where r²SCAN+rVV10 left them after a search in PBEsol, and corrected for its size", "program": "VASP 6.6.1, with our DFT code for the band gap and the permittivities, and pydefect 0.10.1 for the correction", "known_error": "Seven anion vacancies' levels were 0.2 eV from measured ones on average."}, "notes": ["Charges from +2 to 0 were calculated, in a supercell of 48 atoms whose images lie 11.3 Å apart. There, at one k-point, VASP relaxed eight defect structures with PBEsol, and then, with r²SCAN+rVV10, the best at each charge that the defect held. A relaxation stops, often at its first step in the second functional, once it is predicted to gain under 4 meV more in the first or 8 meV in the second, and that gain is counted. One that runs out of steps may have up to 50 meV left. The size correction (after Kumagai and Oba) uses a static permittivity of 10.7 to 11.7 by axis.", "Only the nearest neighbours are listed, so longer bonds may be left out.", "The remaining notes are on the crystal's structure and ground state.", "Without spin–orbit coupling, a narrow gap in r²SCAN+rVV10 of a compound of Sb, Te, Hg or Tl can be too wide as well as too narrow.", "With spin–orbit coupling a gap in r²SCAN+rVV10 is usually too narrow, so it needn't be nearer the real one than the gap without."], "caution": "Some of these results are doubtful; see the notes after them.", "structure": {"cell": {"a": 6.058, "c": 12.169}, "sites": [["Mg", "2a", 0, 0, 0], ["Hg", "2b", 0, 0, 0.5], ["Cd", "4d", 0, 0.5, 0.25], ["Se", "8i", 0.2423, 0.2423, 0.1232]], "relaxed_in": "r²SCAN+rVV10", "starting_structure": "a calculated one from the Alexandria database"}, "values": {"host_band_gap_eV": 2.11, "stable_charges": [2, 0], "further_charges_may_be_stable": true, "transition_levels": [{"charges": "+2/0", "above_valence_band_eV": 1.44, "below_conduction_band_eV": 0.67}]}, "ground_state": {"method": "r²SCAN+rVV10", "program": "our DFT code", "energy_above_hull_meV_per_atom": 18, "magnetic_order": "none"}, "notes_on_the_results": {"notes": ["VASP then ran DD-RSH-CAM on two of the defect's structures and on the perfect cell, with the atoms held. Those are the states that were stable in r²SCAN or might become so, and the hybrid hasn't tested any other charge. The valence-band top is the perfect cell's highest level, moved by r²SCAN's step from its k-point to the true top, and the gap of 2.1 eV is DD-RSH-CAM's by our DFT code. These values leave out spin–orbit coupling, which narrows the ground state's gap by 0.10 eV. DD-RSH-CAM's share of exact exchange falls from 100% at short range to 15% at long range, which is the inverse of the crystal's electronic permittivity, and is half way between at 0.4 Å.", "As the Fermi level rises through the gap, the defect's charge goes from +2 to 0. (+2/0) lies 1.44 eV above the valence-band top and 0.67 eV below the conduction-band bottom. It takes more than one electron at once (negative U), and there the charge +1 lies 0.61 eV higher by a hydrogen-like estimate. No negative state was found to be stable in the gap.", "Counting from the valence-band top, the study from r²SCAN+rVV10's energies, in HSE06's gap of 1.6 eV, has (+2/0) at 0.82 eV. That puts (+2/0) 0.78 eV below HSE06's conduction-band bottom.", "At a charge of +2, its nearest Mg (at first 2.56 Å away) moves about 0.65 Å outwards, its 2 nearest Cd (at first 2.64 Å away) move about 0.6 Å outwards, and its nearest Hg (at first 2.67 Å away) moves about 0.65 Å outwards. At a charge of 0, one Hg atom nearby moves 1.4 Å towards the site, and then has 2 Cd at 2.98 to 3.18 Å and 3 Se at 3.07 to 3.16 Å.", "No run was made at a negative charge, since the search stops where PBEsol shows no level of the defect's own for more electrons, so such a state isn't ruled out."]}, "run_times": {"this_property": ["Our DFT code, r²SCAN DFPT permittivity and Born charges with their ground state (8 atoms, 5×5×5 k-mesh, 10×10×10 k-mesh for the field's response in a reduced basis): 3.2 min on 16 vCPUs (AMD EPYC).", "Our DFT code, RPA@r²SCAN dielectric matrix at one q-point with its ground state (8 atoms, 4 k-points, 931 empty bands, 150 eV screening cutoff): 14 s on 16 vCPUs (AMD EPYC).", "Our DFT code, DD-RSH-CAM single point (8 atoms, 75 k-points): 47 s on 16 vCPUs (Intel Xeon).", "Our DFT code, r²SCAN single point, 2 runs (8 atoms): 10 s (75 k-points) and 16 s (200 k-points) on 4 vCPUs (Intel Xeon).", "Our DFT code, r²SCAN single point with band energies, 3 runs (8 atoms, 75 k-points): from 11 s (bands at 3 k-points) to 28 s (bands at 49 k-points) on 4 vCPUs (Intel Xeon), summing to 54 s.", "Our DFT code, HSE06 single point (8 atoms, 75 k-points): 32 s on 16 vCPUs (Intel Xeon).", "Our DFT code, r²SCAN DFPT Γ-point phonons, permittivity and Born charges with their ground state (8 atoms, 5×5×5 k-mesh, 10×10×10 k-mesh for the field's response in a reduced basis): 21 min on 16 vCPUs (Intel Xeon).", "pydefect, finite-size charge corrections, 10 runs: 2 to 5 s each on 4 vCPUs (AMD EPYC), summing to 27 s.", "Its runs, timed or not, include those on the perfect crystal, and the semilocal search for the defect's structures."]}}